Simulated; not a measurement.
{"formula": "Sc2C", "space_group": "Cmcm", "property": "magnetic ground state among collinear orders", "method": {"name": "r²SCAN", "program": "dft", "known_error": "On metals with no moment on V to Ni or in an f shell in our tests, it told rightly whether a magnet has a net moment or is an antiferromagnet in 4 of 7, gave moments to 7 of 18 that have no magnetic order, and made weak magnets' moments several times too large. Its competing phases and elements may have used any of our builds. Put on one zero, their energies agreed within 0.13 meV per atom in nine of ten, but about one magnetic run in fifty ended in another state."}, "notes": ["The moments are spins alone, and a site's is that within a sphere whose radius is about 0.4 of its atom's shortest bond.", "A label such as Sc2 counts that element's sites, in the structure's order."], "caution": "Some of these results are doubtful; see the notes after them.", "structure": {"cell": {"a": 3.301, "b": 14.124, "c": 4.682}, "sites": [["Sc", "4c", 0, 0.0822, 0.25], ["Sc", "4c", 0, 0.2998, 0.25], ["C", "4c", 0, 0.6861, 0.25]], "relaxed_in": "r²SCAN", "starting_structure": "a calculated one from the Alexandria database"}, "values": {"magnetic_order": "ferromagnetic", "kind_of_order_is_decided_in_this_method": false, "net_moment_μB_per_formula_unit": 0.18, "magnetisation_T": 0.039, "site_moments_μB": {"Sc2": 0.04}, "spin_polarisation_at_fermi_level_percent": -17, "list_of_orders": [{"order": "parallel spins", "energy_meV_per_magnetic_atom": 0}, {"order": "no moments", "energy_meV_per_magnetic_atom": 18.4}]}, "ground_state": {"method": "r²SCAN", "program": "dft", "energy_above_hull_meV_per_atom": 90}, "notes_on_the_results": {"notes": ["By their coarse meshes of k-points, the list's energies can be several meV off.", "The polarisation is averaged over about 0.1 eV, and is negative since it favours the minority spin.", "The crystal lies 90 meV per atom above another structure of this formula, one built by analogy with a form of Lu₂C, in space group R-3m.", "The magnetic order is undecided, since a rougher run with opposed spins, which are slight within the atomic spheres, ended near or below parallel spins and wasn't followed up. The values are for the lowest of the other states. DFT often gives a metal weak moments that the real one lacks, so this one's may not be real.", "No state is clearly lower than this one, of those found from seven collinear starts. The list's distances and energies, per magnetic atom, are from rougher runs with fewer k-points, on the structure relaxed from parallel spins. With the two compared states relaxed and with the full k-points, the best other state lies 17.0 meV per magnetic atom higher. Most of the moment lies outside the spheres of the atoms that count as magnetic, so these energies aren't couplings between those atoms' spins. One rougher run, whose opposed spins are slight within the atomic spheres, ended 2.7 meV per magnetic atom above parallel spins, and isn't counted among the other states. So parallel spins may lead by less or not at all. The atoms that count as magnetic here are half of the Sc."]}}